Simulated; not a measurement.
{"formula": "V4O7", "space_group": "P-1", "property": "the band gap in LAK, TASK, mTASK or HLE17, semilocal stand-ins for a hybrid", "method": {"name": "a meta-GGA made for gaps, starting from the crystal as relaxed in r²SCAN+U (U = 1 eV on V)", "program": "VASP 6.6.1", "settings": {"functional": "HLE17"}, "run_in": "HLE17", "in_general": "Each meta-GGA is self-consistent on the ground state's structure and magnetic order, without spin–orbit coupling. In our tests against measured gaps, mean errors for s–p semiconductors and wide-gap insulators were: TASK +0.1 and −0.5 eV, mTASK +0.4 and +0.5, LAK −0.2 and −2.4, HLE17 −0.3 and −1.7, and r²SCAN −0.6 and −2.5. All were low for oxides with empty d shells, and TASK averaged −0.7 in oxides and fluorides. VASP gives the levels, and our own scripts find the band edges. Any check in GPAW calls Libxc through a wrapper of our own for LAK and HLE17, and makes some of its PAW files afresh.", "caveats": ["HLE17's authors scaled its exchange and correlation empirically, partly to match semiconductors' measured band gaps, and this crystal may have been among those used."]}, "structure": {"cell": {"a": 5.553, "b": 6.854, "c": 6.966, "alpha": 63.31, "beta": 71.54, "gamma": 76.48}, "sites": [["V", "2i", 0.193, 0.0972, 0.2565], ["V", "2i", 0.1868, 0.102, 0.7542], ["V", "2i", 0.2754, 0.6319, 0.5925], ["V", "2i", 0.2776, 0.6259, 0.0893], ["O", "2i", 0.03, 0.1689, 0.0155], ["O", "2i", 0.0852, 0.4001, 0.2513], ["O", "2i", 0.1656, 0.7726, 0.302], ["O", "2i", 0.2008, 0.944, 0.5727], ["O", "2i", 0.3576, 0.3294, 0.5929], ["O", "2i", 0.4041, 0.525, 0.8496], ["O", "2i", 0.4528, 0.8902, 0.8708]], "relaxed_in": "r²SCAN+U (U = 1 eV on V)", "starting_structure": "a measured one from the Crystallography Open Database"}, "values": {"band_gap_in_HLE17_in_eV": 0.15, "excess_of_the_least_direct_gap_over_the_band_gap_in_HLE17_in_eV": 0.07}, "notes_on_the_results": {"notes": ["Band gap in HLE17, by VASP, on the structure and in the magnetic order that r²SCAN+U gave: 0.15 eV, indirect, from the zone-boundary point k = (0, 0, 0.5) to the zone-boundary point k = (0.5, 0, 0). Both edges belong to the majority spin. The least direct gap within one spin is 0.23 eV, at the zone-boundary point k = (0, 0, 0.5). It has no U, but was started by a run in r²SCAN with one, in the ground state's filling of the d orbitals, and kept that filling. Here k is in the reciprocal axes of the conventional cell.", "Band gap in r²SCAN+U itself, by our DFT code in the ground state: 0.28 eV, indirect, from the zone-boundary point k = (0, 0, 0.5) to the zone-boundary point k = (0.5, 0, 0).", "Moments within atomic spheres in HLE17: V 0.99 to 1.53 μB (r²SCAN+U has 0.89 to 1.43), O 0.10 μB (r²SCAN+U has 0.05)."]}, "run_times": {"this_calculation": ["VASP, HLE17 ground state and band-edge search, including its r²SCAN+U start (22 atoms, 96 k-points, spin-polarised): 97 min on 16 vCPUs (Intel Xeon)."]}}